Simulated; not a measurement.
{"formula": "Li6CoOF6", "space_group": "C2/m", "property": "refractive index and optical absorption", "method": {"name": "r²SCAN+U by independent particles, moved to HSE06's gap, without excitons, local fields, phonons or spin–orbit coupling", "program": "dft", "known_error": "We have no test on magnets, and in our tests on 54 other crystals with direct gaps over 1.2 eV, it missed the refractive index measured below the gap by 3% on average."}, "notes": ["In a magnet one shift for all transitions is crude, and those within an ion's own shell, which colour many such crystals, are missing.", "The onsets share the error of HSE06's gap. In our tests on 44 magnetic insulators of 3d metals, HSE06 missed the measured gap, mostly an edge of absorption, by 0.7 eV on average, and was usually too wide.", "The remaining notes are on the crystal's structure and ground state.", "In our tests on five chlorides and bromides, the gap in r²SCAN with a U was up to 1.5 eV too narrow. We have tested no fluoride, whose gap may be several eV too narrow.", "r²SCAN+U can choose the wrong magnetic order, or give one to a crystal that really has none.", "With a U, an order of the d orbitals can distort a crystal far more than it really does."], "structure": {"cell": {"a": 28.641, "b": 2.868, "c": 2.866, "beta": 95.42}, "sites": [["Li", "4i", 0.1464, 0, 0.1521], ["Li", "4i", 0.2847, 0, 0.2827], ["Li", "4i", 0.4247, 0, 0.4174], ["Co", "2a", 0, 0, 0], ["O", "2d", 0, 0.5, 0.5], ["F", "4i", 0.0774, 0, 0.0885], ["F", "4i", 0.2154, 0, 0.2174], ["F", "4i", 0.354, 0, 0.348]], "relaxed_in": "r²SCAN+U (U = 2.3 eV on Co)", "starting_structure": "a calculated one from the Materials Project"}, "values": {"refractive_index_at_long_wavelengths": 1.52, "electronic_permittivity": 2.31, "refractive_index_at_589_nm": 1.54, "refractive_index_at_589_nm_by_polarisation": {"perpendicular to the bc plane": 1.47, "along c": 1.56, "along b": 1.57}, "birefringence_at_long_wavelengths": 0.086, "birefringence_at_589_nm": 0.1, "abbe_number": 48, "onset_of_direct_absorption_at_1_per_μm_eV": 4.15, "onset_above_band_gap_eV": 0.23, "onset_of_direct_absorption_at_10_per_μm_eV": 5.56, "direct_absorption_at_589_nm_per_μm": 0, "efficiency_of_an_ideal_solar_cell_0.5_μm_thick_by_direct_absorption_percent": 0.0}, "ground_state": {"method": "r²SCAN+U", "program": "dft", "energy_above_hull_meV_per_atom": 29, "magnetic_order": "antiferromagnetic"}, "notes_on_the_results": {"notes": ["Every transition is moved up by 1.24 eV, which makes the least direct gap 4.15 eV, as in HSE06. The band gap in HSE06 is 3.93 eV, and without phonons nothing is absorbed between the two.", "The transition across r²SCAN+U's least direct gap is weak: its Kane energy 2|p|²/m is 0.34 eV, as a mean over polarisations. The first transition at that point whose mean Kane energy is 1 eV or more lies 1.41 eV higher.", "Some polarisation reaches 1 per μm at 4.15 eV, and at 6.22 eV all of them do, a spread of 2.07 eV. The first polarisation lies along b and the last nearly perpendicular to the bc plane, 90° apart.", "Up to 11 eV, the mean ε₂, smoothed by 0.1 eV, has peaks of 1.1 at 6.0 eV, 0.71 at 8.8 eV and 0.81 at 10.4 eV.", "The remaining notes are on the crystal's structure and ground state.", "The crystal's structure is within 0.1 Å of space group I4/mmm.", "The crystal's relaxation began in space group I4/mmm with 14 atoms in the primitive cell, and didn't keep that symmetry."]}, "run_times": {"this_property": ["HSE06 single point with band energies (28 atoms, 49 k-points, bands at 6 k-points, spin-polarised): 83 s on 16 vCPUs (Intel Xeon).", "r²SCAN+U single point with independent-particle optics (28 atoms, 225 k-points, 155 bands, k·p interpolation between the k-points, spin-polarised): 4.3 min on 16 vCPUs (Intel Xeon).", "r²SCAN+U single point with independent-particle optics (28 atoms, 225 k-points, 1 k-point for the optics, 48 empty bands, spin-polarised): 2.3 min on 16 vCPUs (Intel Xeon).", "Together these used 2.1 vCPU-hours."]}}